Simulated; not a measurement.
{"formula": "Tl3WBr8", "space_group": "Cmc2_1", "property": "relaxed structure and formation energy", "method": {"name": "r²SCAN+U+rVV10 (U = 3 eV on W)", "program": "dft", "known_error": "On oxides and halides with a U in our tests, it missed measured formation enthalpies by 0.03 eV per atom and volumes by 2% on average. Its competing phases and elements may have used any of our builds. Put on one zero, their energies agreed within 0.13 meV per atom in nine of ten, but about one magnetic run in fifty ended in another state."}, "notes": ["DFT took every step of the relaxation. No distortion of lower symmetry was looked for, except any that an order of spins or orbitals brings, so the crystal may be unstable against one.", "The values with spin–orbit coupling rest on a further run, with no atom moved and the spins started along c. All the others leave it out.", "The hull is built from a list of measured and predicted phases of these elements, in the same method. Most of those were relaxed by a learned potential and then loosely by DFT, which in a few left the potential's cell as it was.", "The energies of the metals with a U, and of O₂, F₂ and Cl₂, each have a shift that is fitted to measured formation enthalpies.", "A label such as Tl1 counts that element's sites, in the structure's order.", "The formation energy is relative to hcp Tl, W's fitted energy and solid Br₂.", "Our list of phases has no other structure of this formula, so none was compared.", "The formation energy isn't corrected for spin–orbit coupling.", "The magnetic orders were compared without spin–orbit coupling, which is strong on W, and can change which is lowest.", "r²SCAN+U+rVV10 can choose the wrong magnetic order, or give one to a crystal that really has none.", "With a U, an order of the d orbitals can distort a crystal far more than it really does."], "caution": "Some of these results are doubtful; see the notes after them.", "values": {"formation_energy_eV_per_atom": -0.707, "energy_above_hull_meV_per_atom": 72, "band_gap_eV": 0.24, "gap_is_direct": false, "least_direct_gap_eV": 0.55, "density_g_per_cm3": 6.27, "volume_Å3_per_atom": 31.7, "magnetic_order": "ferromagnetic", "kind_of_order_is_decided_in_this_method": false, "net_moment_μB_per_formula_unit": 1.0, "band_gap_with_spin_orbit_eV": 0.22, "dimensions_of_bonding": 3, "is_polar": true, "nearest_neighbours_Å": {"W–Br": 2.52, "Tl–Br": 2.88}, "neighbours": {"Tl1": "6 Br at 2.88 to 3.13 Å", "Tl2": "8 Br at 3.17 to 3.72 Å [1 more Br at 4.28 Å]", "W": "6 Br (2 at 2.52, 1 at 2.53 and 3 at 2.56 Å) [WBr₆ octahedron]", "Br1": "5 Tl (1 at 3.03, 2 at 3.38 and 2 at 3.44 Å)", "Br2, Br5 and Br6": "1 W at 2.52 to 2.56 Å and 2 Tl at 3.08 to 3.41 Å", "Br3": "3 Tl (1 at 2.88 and 2 at 3.17 Å)", "Br4": "1 W at 2.56 Å and 4 Tl (2 at 3.40 and 2 at 3.72 Å)"}, "lowest_mixture_of_other_formulas": [{"formula": "Tl2WBr6", "space_group": "I4/m", "share_of_atoms": 0.75, "formation_energy_eV_per_atom": -0.8, "structure_is_from": "our own calculations"}, {"formula": "Tl2Br3", "space_group": "C2/c", "share_of_atoms": 0.139, "formation_energy_eV_per_atom": -0.826, "structure_is_from": "the Materials Project"}, {"formula": "TlBr3", "space_group": "C2/m", "share_of_atoms": 0.111, "formation_energy_eV_per_atom": -0.577, "structure_is_by_analogy": true}], "energy_above_that_mixture_meV_per_atom": 72}, "structure": {"cell": {"a": 8.694, "b": 17.995, "c": 9.725}, "sites": [["Tl", "4a", 0, 0.1667, 0], ["Tl", "8b", 0.2409, 0.061, 0.4069], ["W", "4a", 0, 0.3417, 0.501], ["Br", "4a", 0, 0.0161, 0.1394], ["Br", "4a", 0, 0.2106, 0.408], ["Br", "4a", 0, 0.3265, 0.0015], ["Br", "4a", 0, 0.4713, 0.6088], ["Br", "8b", 0.2062, 0.304, 0.6684], ["Br", "8b", 0.2097, 0.3803, 0.3308]], "relaxed_in": "r²SCAN+U+rVV10 (U = 3 eV on W)", "before_relaxation": {"source": "a calculated one from the Alexandria database", "space_group": "P6_3mc", "cell": {"a": 9.636, "c": 10.494}, "sites": [["Tl", "6c", 0.149, 0.851, 0], ["W", "2b", "1/3", "2/3", 0.4954], ["Br", "2a", 0, 0, 0.2795], ["Br", "2b", "1/3", "2/3", 0.0392], ["Br", "6c", 0.2102, 0.7898, 0.6372], ["Br", "6c", 0.4568, 0.5432, 0.3625]]}}, "notes_on_the_results": {"notes": ["The crystal's relaxation began in space group P6_3mc with 24 atoms in the primitive cell, and didn't keep that symmetry.", "Through its 6 Br, Tl1 shares edges with 4 Tl and 2 W, and corners with 2 Tl (Tl–Br–Tl 130°). Through its 8 Br, Tl2 shares faces with 2 Tl, edges with 4 Tl and 2 W, and corners with 5 Tl and 1 W. Through its 6 Br, W shares edges with 6 Tl, and corners with 2 Tl.", "The magnetic order is undecided, since the lowest states are too close to rank with confidence. The spins lie 7.4 Å or more apart and hardly couple, so they would be paramagnetic at all but the lowest temperatures.", "Occupations of the d shells' natural orbitals, out of 1 for each spin, with U = 3 eV on W: W, majority 0.99, 0.90, 0.45, 0.43, 0.30 and minority 0.39 × 2, 0.19, 0.17, 0.14.", "The electrons with a U may settle in several states, and this is the lowest that a search found in this cell. The orbitals with a U have less symmetry than the starting structure, and the atoms were free to follow.", "The band gap runs from the top of the valence bands at a point near k = (0.5, 0, 0) in the minority spin to the bottom of the conduction bands at a point near k = (0.56, 0, 0) in the other. At their nearest, the two edges' k-points lie 0.05 Å⁻¹ apart. The least direct gap within one spin lies at Γ. Here k is in the reciprocal axes of the conventional cell.", "Spin–orbit coupling changes the gap by at most a third, and on average narrows the direct gaps by under a third of the least one, so the bands are taken not to be inverted by it.", "The gap in r²SCAN+U+rVV10 may be too narrow, but a U on Mo or W can also open a gap in a crystal that is really a metal."]}, "run_times": {"relaxation_and_ground_state": ["The learned potential PET-MAD, first guess at the structure, which DFT may not use (24 atoms): 14 s on 4 vCPUs (AMD EPYC).", "r²SCAN+U+rVV10 single point, 63 runs (spin-polarised): from 7 s (24 atoms, 3×3×3 k-mesh, light settings) to 8.1 min (48 atoms, 24 k-points, light settings) on 16 vCPUs, summing to 58 min.", "r²SCAN+U+rVV10 single point, 8 runs (24 atoms, light settings): from 28 s (3×3×3 k-mesh) to 83 s (12 k-points, spin-polarised) on 4 vCPUs (Intel Xeon), summing to 7.6 min.", "r²SCAN+U+rVV10 search for the lowest filling of the orbitals, 2 runs (spin-polarised, light settings): 60 s (48 atoms, 4 k-points) and 16 min (24 atoms, 2×2×2 k-mesh) on 16 vCPUs (Intel Xeon).", "r²SCAN+U+rVV10 search for the lowest filling of the orbitals, 4 runs (24 atoms, spin-polarised, light settings): from 2.4 min (6 k-points) to 54 min (2×2×2 k-mesh) on 4 vCPUs (Intel Xeon), summing to 1.8 h.", "r²SCAN+U+rVV10 relaxation, 26 runs (spin-polarised): from 25 s (24 atoms, 3×3×3 k-mesh, 2 steps) to 8.2 min (48 atoms, 18 k-points, 16 steps) on 16 vCPUs, summing to 65 min.", "r²SCAN+U+rVV10 single point (24 atoms, 3×3×3 k-mesh, light settings): 3.4 min on 4 vCPUs (Intel Xeon).", "r²SCAN+U+rVV10 single point (24 atoms, 3×3×3 k-mesh, light settings): 1.9 min on 16 vCPUs (Intel Xeon).", "r²SCAN+U+rVV10 single point with band energies, 4 runs (24 atoms, spin-polarised): from 32 s (3×3×3 k-mesh, bands at 17 k-points) to 3.1 min (72 k-points, bands at 53 k-points) on 16 vCPUs (Intel Xeon), summing to 6.0 min.", "r²SCAN+U+rVV10+SOC single point with band energies, 2 runs (24 atoms, 3×3×3 k-mesh): 1.7 min (with a search for the band edges over many further k-points) and 2.2 min (bands at 17 k-points) on 16 vCPUs (Intel Xeon).", "Together these used 49 vCPU-hours."]}}